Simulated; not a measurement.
{"material": "amorphous Sn₅Se₉₅", "nominal_atomic_percent": {"Se": 95.0, "Sn": 5.0}, "how_its_cells_were_made": "A learned potential (a NEP) cooled 6 melts of about 100 atoms (starting temperature 1200 K) at 0.7 K/ps, under 0.3 GPa, and another, PET-MAD, annealed them. VASP, in r²SCAN+rVV10 without spin, then relaxed each glass's atoms and volume at 0 K. The melts were cooled under a load, which was chosen to bring six trial glasses near their measured densities. So fast a quench leaves more disorder than a real glass has, and the composition may really crystallise or unmix.", "cell": "Number 6 of 6. One cell's values scatter about the glass's.", "atoms_in_the_cell": {"Se": 95, "Sn": 5}, "structure": {"method": "A learned potential's quench, last relaxed in r²SCAN+rVV10 by our DFT code.", "cubic_cell_side_angstrom": 14.741, "positions_angstrom": {"Se": [[1.47, 11.57, 7.95], [4.25, 2.34, 6.51], [2.65, 4.48, 1.02], [9.49, 4.54, 10.94], [6.38, 6.12, 13.21], [3.79, 2.26, 13.11], [6.88, 13.24, 0.19], [8.13, 1.27, 1.74], [8.75, 3.22, 2.87], [9.98, 4.48, 6.59], [3.45, 6.76, 8.94], [8.28, 12.16, 3.89], [2.95, 1.97, 8.44], [4.67, 8.4, 2.73], [8.03, 10.89, 6.14], [0.54, 4.99, 0.06], [6.16, 13.04, 12.69], [7.04, 3.63, 8.62], [9.85, 13.61, 4.65], [1.48, 5.87, 8.06], [11.54, 11.29, 7.0], [13.81, 3.5, 1.07], [11.39, 0.15, 7.8], [14.73, 5.77, 9.88], [1.25, 8.3, 0.61], [10.77, 5.08, 14.35], [13.12, 9.91, 13.59], [2.33, 10.35, 1.07], [13.35, 1.9, 14.07], [5.81, 1.78, 1.9], [3.11, 11.13, 13.77], [4.38, 4.95, 10.16], [7.38, 7.0, 10.37], [11.12, 1.5, 14.46], [14.67, 7.97, 10.71], [8.84, 0.85, 11.18], [9.83, 10.8, 1.11], [14.39, 2.51, 7.18], [7.05, 0.54, 5.27], [14.28, 12.77, 1.83], [12.87, 14.18, 11.61], [7.7, 7.6, 4.63], [8.28, 8.89, 11.53], [10.17, 11.91, 12.86], [4.32, 0.65, 9.82], [8.82, 4.21, 13.02], [4.04, 8.7, 11.37], [10.84, 9.73, 2.98], [1.53, 0.39, 0.19], [11.81, 12.13, 11.15], [9.34, 7.86, 13.36], [3.51, 14.71, 13.8], [2.11, 1.18, 2.31], [5.55, 4.25, 6.93], [5.96, 3.62, 0.46], [2.57, 5.56, 3.13], [2.41, 13.77, 3.36], [14.67, 13.22, 8.58], [5.4, 9.9, 9.89], [11.13, 14.55, 1.37], [8.95, 2.64, 7.65], [14.41, 2.36, 9.53], [7.87, 4.84, 1.4], [9.63, 6.47, 4.05], [8.23, 7.31, 8.21], [13.06, 14.6, 4.62], [13.38, 9.32, 9.29], [12.42, 5.62, 12.84], [6.12, 13.57, 4.09], [13.72, 8.81, 0.83], [11.1, 8.98, 10.02], [5.66, 6.62, 3.87], [0.27, 9.31, 5.91], [5.39, 2.0, 11.42], [4.48, 12.06, 10.1], [10.71, 7.51, 2.2], [13.38, 8.11, 4.7], [10.34, 6.21, 8.13], [12.35, 12.75, 0.48], [12.28, 3.18, 10.18], [13.37, 12.36, 3.94], [3.95, 9.82, 4.5], [14.0, 4.4, 4.16], [6.15, 11.33, 1.32], [1.67, 10.31, 4.3], [2.51, 14.43, 5.58], [7.81, 9.74, 0.67], [13.18, 5.99, 5.68], [4.3, 5.41, 12.49], [3.61, 12.51, 7.97], [1.55, 4.08, 4.63], [4.83, 9.53, 13.4], [9.96, 9.68, 6.41], [7.16, 14.39, 7.44], [8.4, 11.7, 9.32]], "Sn": [[11.21, 0.84, 10.23], [9.5, 13.14, 7.37], [8.41, 13.08, 11.43], [0.06, 0.02, 6.49], [11.72, 8.1, 12.38]]}}, "density": {"method": "The volume that VASP's r²SCAN+rVV10 gave after the learned potential's quench.", "known_error": "It was about 4% under the measured density in 32 chalcogenide glasses and films.", "g_per_cm3": 4.2}, "thermal_conductivity": {"method": "Calculated by the harmonic theory of Allen and Feldman, in r²SCAN+rVV10 without spin, by our plane-wave PAW DFT code. That relaxed the cell's atoms again at its volume, to 0.003 eV/Å, and found its force constants by perturbation theory, at 300 eV and Γ. They were interpolated to 4×4×4 wavevectors, with the long-ranged forces of the Born charges. A mode's diffusivity sums its couplings to the others by the heat flux, and we gave that sum's delta function a Gaussian's standard deviation of 0.33 meV, which is four spacings of the lower half of the modes. The modes have Bose–Einstein statistics, and the structure is frozen at every temperature. Anharmonicity, the long free paths of sound waves, any electrons' heat and a film's interfaces are left out.", "known_error": "It usually reads low, and it failed its check on changes. For about 35 chalcogenide glasses and films at room temperature, it gave a median of about 0.75 of the measured value, and 0.6 to 1.15 for eight in ten. Most bulk selenides read about 0.7, as did Ge₂Sb₂Te₅, the best-measured film, while one laboratory's films and two Te-rich glasses mostly read high. It followed the changes among bulk Ge–Ga–Se glasses, but among like tellurides it did worse than assuming none. Other temperatures are unchecked, and many such glasses soften or crystallise below 600 K.", "at_300_k_w_per_m_k": 0.115, "along_x_y_and_z_at_300_k_w_per_m_k": [0.122, 0.108, 0.115], "by_temperature_w_per_m_k": {"100 K": 0.107, "150 K": 0.112, "200 K": 0.114, "250 K": 0.114, "300 K": 0.115, "400 K": 0.116, "500 K": 0.116, "600 K": 0.116}}, "dielectric_response": {"method": "Perturbation theory in r²SCAN+rVV10 by our DFT code, on one shifted k-point, with the ions' part from the harmonic modes at Γ. One soft mode can dominate that part in a cell.", "known_error": "These weren't checked against measurements, and defect levels in a quenched cell's gap can inflate them. In 99 chalcogenide cells the electronic constant was a median 6% above that of a method in VASP, and the static one 9%. In this cell, the program warned that the k-points may be too few for this response.", "electronic_dielectric_constant": 7.84, "static_dielectric_constant": 9.41, "mean_born_charges_e": {"Se": -0.15, "Sn": 2.91}}, "run_times": ["r²SCAN+rVV10 relaxation, perturbation theory with a field and Allen–Feldman sums in our DFT code (100 atoms): 1,239 s on 16 vCPUs (AMD EPYC)."]}